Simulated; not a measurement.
{"material": "Al₀.₁₈₇₅Ga₀.₈₁₂₅N/Al₀.₄₃₇₅Ga₀.₅₆₂₅N on GaN(0001)", "family": "junctions of wurtzite nitrides and oxides", "design": {"substrate": "GaN", "face": "0001", "first": "Al0.1875Ga0.8125N", "second": "Al0.4375Ga0.5625N"}, "junction": "Al₀.₁₈₇₅Ga₀.₈₁₂₅N/Al₀.₄₃₇₅Ga₀.₅₆₂₅N on GaN(0001)", "substrate": "GaN", "face": "0001", "method": "VASP. Each layer is strained to the substrate's lattice and relaxed in r²SCAN+rVV10. Its band edges are HSE06's, plus the shift that spin–orbit coupling gives the valence edge in r²SCAN. A superlattice of the two, relaxed in r²SCAN, lines them up. An alloy's conduction edge is the centre of its lowest unfolded valley.", "check_against_measurements": {"summary": "Against ten measured wurtzite junctions, all with GaN or ZnO as one side, changes in the barrier for holes were worse than predicting none. That comes from ScAlN on GaN, which missed a second-hand value (Jin et al., 2020, as quoted by Lonergan et al., 2026) by 0.79 eV. Our DFT code gives the same barrier within 0.01, and the cause is unchecked. Scandium was left out of these rules after that was seen. The other nine missed by 0.07 on average, where their measured barriers average only 0.11 and none is over 0.25, so they miss the bar too. Of four barriers for electrons, two came out at about half the measured value, and one at over twice it. Larger barriers are unchecked, and the gaps weren't scored.", "properties": {"barrier for electrons": {"bar": "missed, with only four measured junctions against the six needed, which were 0.18 eV off on barriers that average 0.33", "least_change_taken_as_resolved": "0.35 eV"}, "barrier for holes": {"bar": "missed, with an error in a change of 0.25 eV, or 0.09 without one junction with scandium, where predicting no change has 0.17 and the bar is half of that", "least_change_taken_as_resolved": "0.35 eV"}}, "failed": {"barrier for holes, counting one junction with scandium, which was then left out of the family": "an error in a change of 0.25 eV, against a bar of 0.09 and 0.17 for predicting no change"}}, "limits": "The atoms are at rest and the interfaces abrupt. Each layer is taken as coherent and uniform, whether or not it could be grown so. This method's gaps are mostly too small, by up to about 0.3 eV in cubic III–V compounds, 0.5 in cubic II–VI ones and 0.9 in ZnO, so it can close a narrow gap that is really open. On this polar face the layers' polarisation gives them fields. The barriers are the steps at the interfaces, without those. An alloy's small cell can split its top valence bands without any strain, which lifts its valence edge. The small cell also mixes the valleys, so the conduction edge can lie 0.3 eV above the cell's lowest level, and is then uncertain by about 0.1. The line-up is the mean over two cuts of the alloy's cell, of which the first is shown.", "definition": "A barrier is the step in energy that a carrier meets in passing from the first layer into the second, as the mean of the superlattice's two interfaces. For electrons it is the second layer's conduction edge less the first's, and for holes the first layer's valence edge less the second's.", "barriers_eV": {"HSE06": {"electrons": 0.286, "holes": 0.141}, "HSE06 with spin–orbit coupling": {"electrons": 0.286, "holes": 0.144}}, "alignment_as_calculated": "of type I, with both carriers in the first layer, though its smaller barrier is near enough to zero for the method's error to change the type", "fields_along_0001_in_the_superlattices_layers_MV_per_cm": [-1.4, 1.0], "first_layer": {"material": "Al0.1875Ga0.8125N", "cell": "one special quasirandom structure of 32 atoms", "unstrained_a_by_Vegards_law_A": 3.167, "mean_strain_in_plane_percent": 0.47, "strain_along_growth_axis_percent": -0.15, "mean_tensile_stress_in_plane_GPa": 2.3, "mean_bond_lengths_A": {"Al–N": 1.901, "Ga–N": 1.951}, "band_gap_eV": {"HSE06": 3.575, "HSE06 with spin–orbit coupling": 3.572}, "HSE06_valleys_above_conduction_edge_eV": {"Γ": [0.0], "U": [1.95, 1.97, 1.95], "K": [2.77], "M": [2.78, 2.81, 2.78]}, "r2SCAN_splitting_of_top_two_valence_bands_by_strain_and_the_cells_low_symmetry_eV": 0.005, "structure_before_relaxing": {"cell_A": [[6.364, 0.0, 0.0], [-3.182, 5.511, 0.0], [0.0, 0.0, 10.255]], "symbols": ["Al", "N", "Ga", "N", "Ga", "N", "Ga", "N", "Ga", "N", "Ga", "N", "Ga", "N", "Ga", "N", "Al", "N", "Ga", "N", "Ga", "N", "Ga", "N", "Ga", "N", "Al", "N", "Ga", "N", "Ga", "N"], "positions_A": [[0.0, 1.837, 1.282], [0.0, 1.837, 3.205], [1.591, 0.919, 3.846], [1.591, 0.919, 0.641], [0.0, 1.837, 6.409], [0.0, 1.837, 8.332], [1.591, 0.919, 8.973], [1.591, 0.919, 5.768], [-1.591, 4.593, 1.282], [-1.591, 4.593, 3.205], [0.0, 3.674, 3.846], [0.0, 3.674, 0.641], [-1.591, 4.593, 6.409], [-1.591, 4.593, 8.332], [0.0, 3.674, 8.973], [0.0, 3.674, 5.768], [3.182, 1.837, 1.282], [3.182, 1.837, 3.205], [4.773, 0.919, 3.846], [4.773, 0.919, 0.641], [3.182, 1.837, 6.409], [3.182, 1.837, 8.332], [4.773, 0.919, 8.973], [4.773, 0.919, 5.768], [1.591, 4.593, 1.282], [1.591, 4.593, 3.205], [3.182, 3.674, 3.846], [3.182, 3.674, 0.641], [1.591, 4.593, 6.409], [1.591, 4.593, 8.332], [3.182, 3.674, 8.973], [3.182, 3.674, 5.768]]}, "structure_after_relaxing": {"cell_A": [[6.364, 0.0, 0.0], [-3.182, 5.511, 0.0], [0.0, 0.0, 10.269]], "symbols": ["Al", "N", "Ga", "N", "Ga", "N", "Ga", "N", "Ga", "N", "Ga", "N", "Ga", "N", "Ga", "N", "Al", "N", "Ga", "N", "Ga", "N", "Ga", "N", "Ga", "N", "Al", "N", "Ga", "N", "Ga", "N"], "positions_A": [[-0.0, 1.835, 1.272], [-0.0, 1.837, 3.161], [1.592, 0.925, 3.822], [1.594, 0.958, 0.695], [0.0, 1.835, 6.41], [-0.0, 1.834, 8.36], [1.593, 0.921, 8.998], [1.591, 0.921, 5.773], [-1.593, 4.591, 1.283], [-1.626, 4.573, 3.236], [-0.0, 3.668, 3.833], [0.0, 3.636, 0.672], [-1.598, 4.591, 6.399], [-1.593, 4.596, 8.357], [-0.0, 3.674, 8.986], [0.0, 3.672, 5.783], [3.182, 1.838, 1.283], [3.182, 1.879, 3.182], [4.772, 0.925, 3.822], [4.77, 0.958, 0.695], [3.182, 1.842, 6.401], [3.182, 1.837, 8.351], [4.771, 0.921, 8.998], [4.773, 0.921, 5.773], [1.593, 4.591, 1.283], [1.626, 4.573, 3.236], [3.182, 3.668, 3.828], [3.182, 3.633, 0.667], [1.598, 4.591, 6.399], [1.593, 4.596, 8.357], [3.182, 3.672, 8.988], [3.182, 3.671, 5.726]]}}, "second_layer": {"material": "Al0.4375Ga0.5625N", "cell": "one special quasirandom structure of 32 atoms", "unstrained_a_by_Vegards_law_A": 3.147, "mean_strain_in_plane_percent": 1.11, "strain_along_growth_axis_percent": -0.41, "mean_tensile_stress_in_plane_GPa": 5.3, "mean_bond_lengths_A": {"Al–N": 1.905, "Ga–N": 1.956}, "band_gap_eV": {"HSE06": 4.002, "HSE06 with spin–orbit coupling": 4.003}, "HSE06_valleys_above_conduction_edge_eV": {"Γ": [0.0], "U": [1.68, 1.68, 1.68], "M": [2.38, 2.34, 2.36], "K": [2.34]}, "r2SCAN_splitting_of_top_two_valence_bands_by_strain_and_the_cells_low_symmetry_eV": 0.102, "structure_before_relaxing": {"cell_A": [[6.364, 0.0, 0.0], [-3.182, 5.511, 0.0], [0.0, 0.0, 10.111]], "symbols": ["Al", "N", "Al", "N", "Ga", "N", "Ga", "N", "Al", "N", "Al", "N", "Ga", "N", "Ga", "N", "Ga", "N", "Ga", "N", "Al", "N", "Ga", "N", "Ga", "N", "Al", "N", "Ga", "N", "Al", "N"], "positions_A": [[0.0, 1.837, 1.264], [0.0, 1.837, 3.16], [1.591, 0.919, 3.792], [1.591, 0.919, 0.632], [0.0, 1.837, 6.319], [0.0, 1.837, 8.215], [1.591, 0.919, 8.847], [1.591, 0.919, 5.687], [-1.591, 4.593, 1.264], [-1.591, 4.593, 3.16], [0.0, 3.674, 3.792], [0.0, 3.674, 0.632], [-1.591, 4.593, 6.319], [-1.591, 4.593, 8.215], [0.0, 3.674, 8.847], [0.0, 3.674, 5.687], [3.182, 1.837, 1.264], [3.182, 1.837, 3.16], [4.773, 0.919, 3.792], [4.773, 0.919, 0.632], [3.182, 1.837, 6.319], [3.182, 1.837, 8.215], [4.773, 0.919, 8.847], [4.773, 0.919, 5.687], [1.591, 4.593, 1.264], [1.591, 4.593, 3.16], [3.182, 3.674, 3.792], [3.182, 3.674, 0.632], [1.591, 4.593, 6.319], [1.591, 4.593, 8.215], [3.182, 3.674, 8.847], [3.182, 3.674, 5.687]]}, "structure_after_relaxing": {"cell_A": [[6.364, 0.0, 0.0], [-3.182, 5.511, 0.0], [0.0, 0.0, 10.137]], "symbols": ["Al", "N", "Al", "N", "Ga", "N", "Ga", "N", "Al", "N", "Al", "N", "Ga", "N", "Ga", "N", "Ga", "N", "Ga", "N", "Al", "N", "Ga", "N", "Ga", "N", "Al", "N", "Ga", "N", "Al", "N"], "positions_A": [[0.004, 1.837, 1.272], [0.036, 1.854, 3.171], [1.59, 0.916, 3.771], [1.558, 0.897, 0.693], [0.008, 1.84, 6.3], [0.004, 1.841, 8.246], [1.594, 0.918, 8.867], [1.627, 0.935, 5.672], [-1.596, 4.592, 1.271], [-1.597, 4.593, 3.182], [-0.005, 3.673, 3.758], [-0.037, 3.655, 0.704], [-1.592, 4.592, 6.301], [-1.624, 4.574, 8.258], [-0.006, 3.675, 8.879], [-0.002, 3.676, 5.651], [3.18, 1.845, 1.264], [3.147, 1.861, 3.213], [4.774, 0.922, 3.787], [4.807, 0.941, 0.676], [3.174, 1.842, 6.308], [3.175, 1.878, 8.216], [4.767, 0.924, 8.853], [4.738, 0.937, 5.739], [1.601, 4.588, 1.263], [1.597, 4.553, 3.218], [3.188, 3.675, 3.786], [3.222, 3.694, 0.616], [1.592, 4.583, 6.311], [1.621, 4.569, 8.273], [3.185, 3.67, 8.855], [3.184, 3.634, 5.678]]}}, "superlattice_before_relaxing": {"cell_A": [[6.364, 0.0, 0.0], [-3.182, 5.511, 0.0], [0.0, 0.0, 30.608]], "symbols": ["Al", "N", "Ga", "N", "Ga", "N", "Ga", "N", "Ga", "N", "Ga", "N", "Ga", "N", "Ga", "N", "Al", "N", "Ga", "N", "Ga", "N", "Ga", "N", "Ga", "N", "Al", "N", "Ga", "N", "Ga", "N", "Al", "N", "Ga", "N", "Ga", "N", "Ga", "N", "Al", "N", "Ga", "N", "Ga", "N", "Al", "N", "Al", "N", "Al", "N", "Ga", "N", "Ga", "N", "Al", "N", "Al", "N", "Ga", "N", "Ga", "N", "Ga", "N", "Ga", "N", "Al", "N", "Ga", "N", "Ga", "N", "Al", "N", "Ga", "N", "Al", "N", "Al", "N", "Al", "N", "Al", "N", "Al", "N", "Ga", "N", "Ga", "N", "Ga", "N", "Al", "N"], "positions_A": [[-0.0, 1.835, 1.272], [-0.0, 1.837, 3.161], [1.592, 0.925, 3.822], [1.594, 0.958, 0.695], [0.0, 1.835, 6.41], [-0.0, 1.834, 8.36], [1.593, 0.921, 8.998], [1.591, 0.921, 5.773], [-1.593, 4.591, 1.283], [-1.626, 4.573, 3.236], [-0.0, 3.668, 3.833], [0.0, 3.636, 0.672], [-1.598, 4.591, 6.399], [-1.593, 4.596, 8.357], [-0.0, 3.674, 8.986], [-0.0, 3.672, 5.783], [3.182, 1.838, 1.283], [3.182, 1.879, 3.182], [4.772, 0.925, 3.822], [4.77, 0.958, 0.695], [3.182, 1.842, 6.401], [3.182, 1.837, 8.351], [4.771, 0.921, 8.998], [4.773, 0.921, 5.773], [1.593, 4.591, 1.283], [1.626, 4.573, 3.236], [3.182, 3.668, 3.828], [3.182, 3.633, 0.667], [1.598, 4.591, 6.399], [1.593, 4.596, 8.357], [3.182, 3.672, 8.988], [3.182, 3.671, 5.726], [-0.0, 1.835, 11.54], [-0.0, 1.837, 13.43], [1.592, 0.925, 14.09], [1.594, 0.958, 10.963], [-1.593, 4.591, 11.552], [-1.626, 4.573, 13.505], [-0.0, 3.668, 14.102], [0.0, 3.636, 10.941], [3.182, 1.838, 11.552], [3.182, 1.879, 13.45], [4.772, 0.925, 14.09], [4.77, 0.958, 10.963], [1.593, 4.591, 11.552], [1.626, 4.573, 13.505], [3.182, 3.668, 14.097], [3.182, 3.633, 10.936], [0.004, 1.837, 16.675], [0.036, 1.854, 18.574], [1.59, 0.916, 19.174], [1.558, 0.897, 16.096], [0.008, 1.84, 21.703], [0.004, 1.841, 23.649], [1.594, 0.918, 24.27], [1.627, 0.935, 21.075], [-1.596, 4.592, 16.674], [-1.597, 4.593, 18.585], [-0.005, 3.673, 19.161], [-0.037, 3.655, 16.107], [-1.592, 4.592, 21.704], [-1.624, 4.574, 23.661], [-0.006, 3.675, 24.282], [-0.002, 3.676, 21.054], [3.18, 1.845, 16.667], [3.147, 1.861, 18.616], [4.774, 0.922, 19.19], [4.807, 0.941, 16.079], [3.174, 1.842, 21.711], [3.175, 1.878, 23.62], [4.767, 0.924, 24.256], [4.738, 0.937, 21.142], [1.601, 4.588, 16.666], [1.597, 4.553, 18.621], [3.188, 3.675, 19.189], [3.222, 3.694, 16.019], [1.592, 4.583, 21.714], [1.621, 4.569, 23.676], [3.185, 3.67, 24.258], [3.184, 3.634, 21.081], [0.004, 1.837, 26.812], [0.036, 1.854, 28.71], [1.59, 0.916, 29.31], [1.558, 0.897, 26.232], [-1.596, 4.592, 26.811], [-1.597, 4.593, 28.722], [-0.005, 3.673, 29.297], [-0.037, 3.655, 26.243], [3.18, 1.845, 26.804], [3.147, 1.861, 28.752], [4.774, 0.922, 29.326], [4.807, 0.941, 26.216], [1.601, 4.588, 26.802], [1.597, 4.553, 28.757], [3.188, 3.675, 29.325], [3.222, 3.694, 26.155]]}, "superlattice_after_relaxing": {"cell_A": [[6.364, 0.0, 0.0], [-3.182, 5.511, 0.0], [0.0, 0.0, 30.608]], "symbols": ["Al", "N", "Ga", "N", "Ga", "N", "Ga", "N", "Ga", "N", "Ga", "N", "Ga", "N", "Ga", "N", "Al", "N", "Ga", "N", "Ga", "N", "Ga", "N", "Ga", "N", "Al", "N", "Ga", "N", "Ga", "N", "Al", "N", "Ga", "N", "Ga", "N", "Ga", "N", "Al", "N", "Ga", "N", "Ga", "N", "Al", "N", "Al", "N", "Al", "N", "Ga", "N", "Ga", "N", "Al", "N", "Al", "N", "Ga", "N", "Ga", "N", "Ga", "N", "Ga", "N", "Al", "N", "Ga", "N", "Ga", "N", "Al", "N", "Ga", "N", "Al", "N", "Al", "N", "Al", "N", "Al", "N", "Al", "N", "Ga", "N", "Ga", "N", "Ga", "N", "Al", "N"], "positions_A": [[0.007, 1.84, 1.248], [0.004, 1.84, 3.141], [1.592, 0.925, 3.803], [1.591, 0.957, 0.64], [-0.001, 1.834, 6.399], [-0.001, 1.833, 8.358], [1.593, 0.921, 8.995], [1.59, 0.92, 5.762], [-1.592, 4.592, 1.255], [-1.625, 4.573, 3.215], [-0.0, 3.668, 3.814], [-0.003, 3.634, 0.62], [-1.598, 4.591, 6.387], [-1.594, 4.595, 8.354], [0.0, 3.674, 8.983], [-0.001, 3.671, 5.771], [3.175, 1.842, 1.255], [3.178, 1.88, 3.16], [4.772, 0.926, 3.794], [4.773, 0.958, 0.705], [3.183, 1.841, 6.386], [3.182, 1.836, 8.346], [4.77, 0.92, 8.997], [4.773, 0.921, 5.755], [1.593, 4.582, 1.259], [1.625, 4.569, 3.217], [3.182, 3.667, 3.808], [3.186, 3.634, 0.624], [1.598, 4.592, 6.384], [1.593, 4.595, 8.351], [3.181, 3.671, 8.987], [3.183, 3.671, 5.712], [0.0, 1.835, 11.544], [0.001, 1.837, 13.439], [1.587, 0.921, 14.11], [1.594, 0.958, 10.968], [-1.593, 4.591, 11.557], [-1.624, 4.572, 13.514], [-0.005, 3.665, 14.122], [0.0, 3.635, 10.946], [3.18, 1.836, 11.561], [3.179, 1.876, 13.469], [4.775, 0.926, 14.106], [4.769, 0.956, 10.973], [1.592, 4.59, 11.565], [1.623, 4.57, 13.528], [3.186, 3.668, 14.109], [3.18, 3.631, 10.945], [0.005, 1.837, 16.672], [0.036, 1.854, 18.571], [1.591, 0.915, 19.174], [1.554, 0.898, 16.079], [0.008, 1.841, 21.709], [0.004, 1.842, 23.658], [1.594, 0.919, 24.282], [1.628, 0.936, 21.077], [-1.596, 4.591, 16.661], [-1.596, 4.593, 18.576], [-0.005, 3.674, 19.16], [-0.037, 3.65, 16.089], [-1.592, 4.593, 21.71], [-1.625, 4.575, 23.669], [-0.006, 3.677, 24.294], [-0.002, 3.677, 21.055], [3.179, 1.844, 16.658], [3.147, 1.86, 18.609], [4.774, 0.922, 19.189], [4.81, 0.941, 16.067], [3.174, 1.843, 21.717], [3.175, 1.88, 23.628], [4.767, 0.925, 24.271], [4.737, 0.938, 21.144], [1.6, 4.586, 16.655], [1.597, 4.552, 18.614], [3.188, 3.675, 19.185], [3.222, 3.692, 16.007], [1.592, 4.583, 21.72], [1.622, 4.57, 23.686], [3.185, 3.671, 24.273], [3.184, 3.634, 21.08], [0.005, 1.84, 26.832], [0.037, 1.856, 28.729], [1.588, 0.919, 29.341], [1.558, 0.898, 26.248], [-1.595, 4.593, 26.832], [-1.594, 4.596, 28.746], [-0.005, 3.671, 29.331], [-0.037, 3.657, 26.258], [3.18, 1.845, 26.827], [3.147, 1.86, 28.778], [4.778, 0.925, 29.359], [4.807, 0.942, 26.233], [1.599, 4.59, 26.825], [1.595, 4.555, 28.783], [3.189, 3.676, 29.346], [3.222, 3.696, 26.174]]}, "run_times": ["r²SCAN+rVV10 relaxation of a strained layer in VASP, 2 runs (32 atoms): 1,260 to 2,095 s each on 16 vCPUs (Intel Xeon).", "r²SCAN and HSE06 levels of a strained layer in VASP, 2 runs (32 atoms): 1,889 to 2,213 s each on 16 vCPUs (AMD EPYC).", "r²SCAN levels of a strained layer, without and with spin–orbit coupling, in VASP, 2 runs (32 atoms): 656 to 968 s each on 16 vCPUs (Intel Xeon).", "r²SCAN relaxation of the superlattice in VASP, 2 runs (96 atoms): 1,148 to 2,376 s each on 60 vCPUs (AMD EPYC)."]}